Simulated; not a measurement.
{"formula": "BaSnO3", "space_group": "Pm-3m", "property": "core-level shift in X-ray photoemission", "of": {"line": "Ba 3d", "reference": "barium, in space group 229"}, "method": {"name": "r²SCAN without spin–orbit coupling, with a core electron taken out of one atom in a supercell of 80 atoms, and the valence electrons relaxed (ΔSCF). Our own script subtracts the reference crystal's result", "program": "VASP 6.6.1, with our DFT code and pydefect 0.10.1 for a charged supercell's images", "known_error": "In our tests on 16 lines of oxides with a gap, 11 shifts were 0.4 to 1.5 eV above the measured ones, by 1.1 on average, and the others, which were Ti's and those of the narrow-gap Bi₂O₂Se, were up to 0.8 below them."}, "notes": ["The hole leaves the supercell charged. The screening part includes a correction of +0.46 eV for its periodic images, with the electrons' permittivity of 4.3 that our DFT code gives in r²SCAN.", "Counted from the valence band's top, as the known error's measurements of such crystals are too, a shift tells as much of that top as of the atom's charge. Counted from the Fermi level, as most spectra are, the line would lie higher by up to that top's real distance from the conduction band. The top is r²SCAN's, whose error differs between kinds of state, so a small shift between two crystals with unlike tops may be the functional's.", "A positive shift is a higher binding energy than the reference's. The initial-state part is from the level's depth in the ground state, and the screening part is positive where the hole is screened less well than in the reference. Satellites, vibrations and surfaces are left out.", "The level's depth is from the crystal's own cell, and the screening part from two runs of the supercell with the same settings, with the hole and without. There the hole's atom is a species of its own, and the others may have softer PAW files.", "The reference was calculated at its measured structure.", "The remaining notes are on the crystal's structure and ground state.", "The gap of an oxide of Zn, Cd, In or tetravalent Sn in r²SCAN is often half the real one."], "values": {"binding_energy_from_the_valence_band_top_eV": 777.7, "binding_energy_shift_eV": -2.8, "initial_state_part_eV": -4.69, "screening_part_eV": 1.89, "counted_from": "the valence band's top", "reference_counted_from": "the Fermi level"}, "structure": {"cell": {"a": 4.131}, "sites": [["Ba", "1a", 0, 0, 0], ["Sn", "1b", 0.5, 0.5, 0.5], ["O", "3c", 0, 0.5, 0.5]], "relaxed_in": "r²SCAN", "starting_structure": "a measured one from the Crystallography Open Database"}, "ground_state": {"method": "r²SCAN", "program": "our DFT code", "energy_above_hull_meV_per_atom": 0, "magnetic_order": "none"}, "run_times": {"this_property": ["Our DFT code, r²SCAN DFPT permittivity and Born charges with their ground state (5 atoms, 256 k-points, 256-point k-mesh for the density and further k-points of its own for the field's response): 13 s on 4 vCPUs (AMD EPYC).", "pydefect, image-charge correction: 2 s on 4 vCPUs (AMD EPYC).", "Its runs, timed or not, include those on its reference."]}}